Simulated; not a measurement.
{"material": "amorphous Si₆₃Ti₂₅B₁₂ oxide", "family": "silicate glasses and oxynitrides", "design": {"base": "Si", "second": "Ti", "second_percent": 25, "third": "B", "third_percent": 12, "fourth": null, "fourth_percent": 0, "nitrogen": 0}, "nominal_atomic_percent": {"B": 4.08, "O": 65.99, "Si": 21.43, "Ti": 8.5}, "method": "One cell of this glass, which learned potentials quenched from the melt and DFT then relaxed. One cell's values scatter about the glass's. Springs kept the hot anions from pairing. So fast a quench leaves more disorder than a real glass has, and the composition may really crystallise or unmix. VASP then calculated the cells in r²SCAN+rVV10 at one k-point, without spin. A cell counts as relaxed if no force is over 0.15 eV/Å. A learned potential proposes how the ions follow a strain or a field, and directions in which it slides are pinned. That can leave one cell's modulus a fifth too high. The moduli are Voigt's averages, an upper bound. Neighbours are counted within 1.32 times the cation's usual distance to its three nearest anions, and their means are over the cations. The mean bond length averages each kind of bond's median. The formation energy is from the elements' crystals and molecules, whose runs had their own cutoff and k-meshes, with no correction. The electrons' responses are plain r²SCAN's. The spectrum is of independent electrons on a finer mesh, with the empty bands raised by HSE06's shift. Tauc's line is fitted where α is 30,000 to 200,000 per cm, and no gap is given where it ends well below the cells' lowest transitions. The index is at 633 nm, from ε∞ in a finite field, with that spectrum's dispersion.", "check_against_measurements": {"summary": "Against measurements on dense films and bulk glasses of oxides and oxynitrides, this method's mean error, and its root-mean-square error in a change, were: density 1% low and 5% (45 cases); Young's modulus 18% low and 21% (29 cases); index 1% high and 3% (34 cases); dielectric constant κ 3% low and 37% (76 cases); Tauc gap 13% low and 23% (31 cases, and 1 with no value). Over amorphous materials of all sorts, they were 1% high and 2% for 50 bond lengths, and 1% high and 13% for 53 coordination numbers. No formation energy or thermal conductivity was compared.", "properties": {"density": {"bar": "met", "least_change_taken_as_resolved": "12%"}, "Young's modulus": {"bar": "missed, with an error in a change of 21% (23% among films), against a bar of 11% and 64% for predicting no change", "least_change_taken_as_resolved": "26%"}, "refractive index": {"bar": "missed, with an error in a change of 4.1% among films, against a bar of 3.5% and 19% for predicting no change", "least_change_taken_as_resolved": "7%"}, "dielectric constant κ": {"bar": "missed, with an error in a change of 37% (45% among films), against a bar of 15% and 90% for predicting no change", "least_change_taken_as_resolved": "57%"}, "Tauc gap": {"bar": "missed, with an error in a change of 23%, against a bar of 9% and 39% for predicting no change", "least_change_taken_as_resolved": "26%"}, "mean bond length": {"bar": "missed, with an error in a change of 2.7% among films, against a bar of 2% and 22% for predicting no change", "least_change_taken_as_resolved": "4%"}, "mean coordination number": {"bar": "missed, with an error in a change of 13% (15% among films), against a bar of 10% and 69% for predicting no change", "least_change_taken_as_resolved": "17%"}}}, "atoms_in_the_cell": {"B": 4, "O": 64, "Si": 21, "Ti": 8}, "density_g_per_cm3": 2.588, "youngs_modulus_gpa": 57.227, "mean_coordination": 4.061, "mean_bond_length_angstrom": 1.656, "formation_energy_ev_per_atom": -2.977, "bulk_modulus_gpa": 32.538, "shear_modulus_gpa": 23.709, "failures": [], "structure_from_the_learned_potential": {"cubic_cell_side_angstrom": 11.003, "positions_angstrom": {"B": [[9.079, 3.844, 4.961], [6.525, 4.46, 4.959], [1.159, 2.581, 4.893], [2.209, 7.537, 6.162]], "O": [[2.618, 7.756, 10.133], [2.152, 10.799, 3.41], [8.918, 0.633, 5.554], [4.94, 8.282, 6.47], [1.588, 8.695, 5.677], [10.749, 6.385, 10.331], [10.391, 9.305, 10.962], [3.594, 9.984, 0.161], [7.001, 0.791, 9.112], [7.023, 4.38, 7.824], [6.723, 10.286, 6.243], [4.278, 5.979, 0.243], [1.225, 3.724, 5.638], [0.019, 2.827, 1.732], [0.331, 5.426, 7.502], [5.26, 2.613, 8.397], [2.029, 10.026, 8.897], [9.633, 3.909, 6.21], [0.978, 5.999, 3.63], [4.22, 1.396, 3.299], [8.84, 6.787, 3.622], [6.935, 1.893, 6.593], [2.743, 6.537, 5.447], [2.586, 8.059, 3.341], [8.747, 9.809, 8.938], [9.997, 3.831, 9.894], [5.557, 3.946, 5.796], [10.919, 8.156, 8.417], [8.978, 6.185, 8.823], [6.748, 2.966, 10.59], [10.878, 0.241, 1.589], [4.466, 6.55, 8.632], [0.425, 2.867, 7.962], [1.997, 2.48, 3.847], [10.132, 5.255, 1.667], [4.861, 10.014, 4.437], [9.877, 3.767, 3.859], [2.279, 5.37, 9.478], [10.718, 10.081, 4.427], [8.411, 3.209, 1.68], [6.376, 5.683, 4.317], [6.814, 8.262, 4.569], [8.089, 5.166, 10.978], [8.547, 9.642, 1.89], [5.526, 10.67, 1.972], [7.722, 3.815, 4.817], [6.099, 7.42, 1.916], [6.233, 9.631, 10.883], [8.804, 0.41, 0.032], [6.672, 0.853, 4.139], [2.215, 1.483, 1.439], [0.301, 1.581, 5.235], [0.532, 1.73, 10.4], [4.977, 1.072, 10.675], [9.474, 1.434, 8.768], [2.136, 7.54, 7.538], [0.107, 8.294, 2.483], [3.663, 5.674, 3.05], [8.11, 6.495, 6.064], [6.707, 7.6, 8.229], [4.491, 9.151, 8.864], [0.017, 10.638, 6.933], [6.124, 4.487, 1.65], [8.214, 7.778, 10.919]], "Si": [[10.612, 2.453, 9.283], [3.15, 9.272, 9.783], [8.5, 0.329, 9.442], [7.323, 0.673, 5.632], [0.657, 1.555, 1.0], [6.157, 3.182, 7.141], [9.66, 10.377, 0.966], [10.473, 0.225, 5.507], [2.525, 6.519, 3.814], [9.483, 5.337, 10.17], [2.639, 1.277, 2.997], [5.069, 10.631, 0.405], [7.324, 3.943, 0.723], [9.831, 3.758, 2.229], [3.485, 6.35, 9.916], [5.138, 7.918, 8.054], [0.152, 3.968, 6.811], [5.822, 9.189, 5.45], [7.552, 6.832, 4.574], [5.968, 1.886, 9.69], [5.326, 0.242, 3.471]], "Ti": [[10.502, 6.664, 2.819], [7.59, 6.09, 7.722], [1.228, 9.285, 3.674], [5.065, 5.929, 1.888], [9.515, 8.358, 9.737], [1.036, 9.303, 7.539], [0.962, 6.462, 8.799], [7.199, 8.642, 1.078]]}}, "structure_relaxed_by_dft": {"cubic_cell_side_angstrom": 10.938, "positions_angstrom": {"B": [[8.996, 3.867, 4.841], [6.474, 4.477, 4.952], [1.193, 2.625, 4.837], [2.137, 7.489, 6.099]], "O": [[2.585, 7.58, 10.038], [2.18, 10.786, 3.452], [8.886, 0.662, 5.585], [4.954, 8.172, 6.407], [1.588, 8.694, 5.63], [10.781, 6.443, 10.366], [10.336, 9.3, 10.924], [3.604, 9.722, 0.234], [6.927, 0.798, 9.058], [7.05, 4.343, 7.798], [6.661, 10.255, 6.261], [4.264, 5.806, 0.175], [1.227, 3.762, 5.591], [0.072, 2.883, 1.695], [0.236, 5.464, 7.413], [5.164, 2.615, 8.34], [2.044, 9.93, 8.901], [9.564, 3.892, 6.083], [0.918, 5.923, 3.362], [4.275, 1.387, 3.231], [8.815, 6.736, 3.539], [6.878, 1.913, 6.554], [2.56, 6.457, 5.352], [2.529, 8.012, 3.272], [8.668, 9.754, 8.928], [10.0, 3.878, 9.937], [5.503, 3.967, 5.792], [10.834, 8.155, 8.373], [8.983, 6.218, 8.982], [6.475, 2.879, 10.631], [10.816, 0.304, 1.618], [4.428, 6.397, 8.502], [0.374, 2.902, 7.899], [2.09, 2.525, 3.835], [9.899, 5.211, 1.346], [4.864, 9.927, 4.392], [9.778, 3.905, 3.71], [2.214, 5.237, 9.335], [10.644, 10.048, 4.407], [8.339, 3.095, 1.589], [6.375, 5.745, 4.41], [6.912, 8.28, 4.575], [7.879, 5.059, 10.84], [8.496, 9.635, 1.953], [5.56, 10.554, 1.934], [7.64, 3.79, 4.722], [6.0, 7.371, 1.934], [6.264, 9.491, 10.801], [8.721, 0.439, 0.07], [6.696, 0.816, 4.105], [2.242, 1.483, 1.423], [0.29, 1.637, 5.101], [0.551, 1.726, 10.318], [4.835, 0.905, 10.521], [9.38, 1.49, 8.758], [2.097, 7.492, 7.475], [0.068, 8.301, 2.461], [3.621, 5.618, 3.015], [8.234, 6.493, 6.081], [6.701, 7.472, 8.21], [4.478, 8.985, 8.826], [0.092, 10.671, 6.902], [6.089, 4.43, 1.786], [8.288, 7.666, 0.122]], "Si": [[10.536, 2.507, 9.255], [3.141, 9.1, 9.75], [8.426, 0.355, 9.413], [7.292, 0.683, 5.628], [0.686, 1.578, 0.981], [6.107, 3.195, 7.123], [9.597, 10.359, 1.004], [10.439, 0.283, 5.478], [2.441, 6.461, 3.712], [9.47, 5.35, 10.449], [2.686, 1.307, 2.977], [5.056, 10.45, 0.382], [7.179, 3.865, 0.731], [9.728, 3.728, 2.101], [3.453, 6.169, 9.785], [5.132, 7.772, 7.984], [0.12, 3.994, 6.74], [5.83, 9.131, 5.43], [7.611, 6.829, 4.615], [5.821, 1.824, 9.621], [5.355, 0.21, 3.428]], "Ti": [[10.405, 6.683, 2.604], [7.706, 6.028, 7.758], [1.234, 9.284, 3.686], [5.005, 5.867, 1.847], [9.454, 8.31, 9.724], [1.039, 9.283, 7.522], [0.909, 6.417, 8.765], [7.173, 8.577, 1.161]]}}, "run_times": ["melt and quench on the learned potential PET-MAD-S 1.6 (with VASP's single points, to correct its pressure), 6 runs (97 to 103 atoms): 3,891 to 6,866 s each on 4 vCPUs (AMD EPYC, Intel Xeon).", "r²SCAN+rVV10 relaxation in VASP, 6 runs (97 to 103 atoms): 466 to 2,100 s each on 16 vCPUs (AMD EPYC).", "r²SCAN response to a field in VASP, 4 runs (97 to 103 atoms): 1,203 to 1,951 s each on 16 vCPUs (AMD EPYC).", "r²SCAN response to a field in VASP (again, by damped steps, as the Born charges had missed their sum rule), 4 runs (97 to 103 atoms): 1,900 to 4,005 s each on 16 vCPUs (AMD EPYC).", "r²SCAN+rVV10 force constants in VASP, 4 runs (97 to 103 atoms): 530 to 1,488 s each on 16 vCPUs (AMD EPYC).", "r²SCAN+rVV10 elastic constants in VASP, 6 runs (97 to 103 atoms): 1,151 to 1,487 s each on 16 vCPUs (AMD EPYC).", "HSE06 levels in VASP, 4 runs (97 to 103 atoms): 158 to 201 s each on 16 vCPUs (AMD EPYC, Intel Xeon).", "r²SCAN optical spectrum in VASP, 4 runs (97 to 103 atoms): 469 to 817 s each on 16 vCPUs (AMD EPYC)."]}